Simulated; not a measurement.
{"formula": "Sr3As4", "space_group": "Fdd2", "property": "vacancy", "of": {"defect": "Sr vacancy", "site": ["Sr", "8a", 0, 0, 0], "charge": 0}, "method": {"name": "r²SCAN+rVV10 supercell, relaxed in a fixed cell", "program": "dft", "known_error": "In 25 pure metals the vacancy's energy was 0.3 eV from the measured one on average and up to 1.1 eV off, and five vacancies other than O's in compounds with a gap were 0.2 to 1.1 eV too low; no alloy or metallic compound was checked, and of magnetic compounds only two oxides, whose O vacancies were 0.3 and 0.9 eV too high."}, "notes": ["It is in a supercell of 70 atoms that repeats every 11.6 Å.", "In the compound the chemical potential of Sr is at most its element's, and wherever it is lower, the vacancy costs less by as much.", "This functional tends to spread holes that may really be localised, with a distortion and a deep level, and no starting structure was made to localise a single one.", "Only the neutral defect was calculated, though in a crystal with a gap a charged one may cost less.", "An element's sites are numbered in the order in which the structure lists them."], "caution": "Some of these results are doubtful; see the notes after them.", "values": {"formation_energy_with_its_atom_put_in_its_element_eV": 4.82, "the_same_with_no_atom_moved_eV": 4.98, "element_as": "fcc Sr (space group Fm-3m, ferromagnetic in r²SCAN+rVV10, unlike the real metal; the moments lower that metal by about 8 meV per Sr atom)", "change_of_net_moment_muB": null}, "structure": {"cell": {"a": 14.845, "b": 17.854, "c": 5.975}, "sites": [["Sr", "8a", 0, 0, 0], ["Sr", "16b", 0.002, 0.1672, 0.4745], ["As", "16b", 0.0859, 0.3299, 0.4811], ["As", "16b", 0.0859, 0.4978, 0.001]], "relaxed_in": "r²SCAN+rVV10", "starting_structure": "a measured one from the Crystallography Open Database"}, "ground_state": {"method": "r²SCAN+rVV10", "program": "dft", "energy_above_hull_meV_per_atom": 0, "magnetic_order": "none"}, "notes_on_the_results": {"notes": ["Of the sites that DFT relaxed, the cheapest is Sr1.", "Relaxing moves the nearest atoms: 8 As by between 0.06 Å inwards and 0.05 Å outwards.", "It has a moment of 0.61 μB. This cell's electrons don't divide between the spins in whole numbers, as a lone defect's would, so its moment is unsure. The crystal's gap in r²SCAN+rVV10 is 0.83 eV, and the vacancy leaves 2.0 holes in the valence band or near it. Electrons or holes crowd the band of so small a cell, and an estimate of that, 0.02 eV, has been taken off the energy.", "A learned potential (PET-OMat) gave DFT its first guesses. It also pushed the atoms around this vacancy to look for other minima, and the lowest that it reached in that way led DFT to the same energy as another starting structure. Eight further starting structures for DFT had a new bond between two of the vacancy's anions. Those gave no clearly lower form. Also relaxed: Sr2 from its first guess, 0.03 eV higher (its largest move is As's 0.15 Å); Sr1 from a starting structure with bonded anions, 0.43 eV higher (its largest move is As's 1.03 Å and its shortest new contact is As–As at 2.63 Å); Sr2 from a starting structure with bonded anions, 0.64 eV higher (its largest move is As's 1.06 Å and its shortest new contact is As–As at 2.56 Å).", "The remaining notes are on the crystal's structure and ground state.", "At its size, the gap in r²SCAN+rVV10 is typically 20 to 40% too narrow, by our tests, and can be under half the real one."]}, "run_times": {"this_property": ["The learned potential PET-OMat, relaxations of a supercell with a vacancy (69 atoms, 2 defect positions): 69 s on 16 vCPUs (AMD EPYC).", "r²SCAN+rVV10 relaxation in a fixed cell, 19 runs (9 k-points): from 47 s (70 atoms, 4 steps) to 7.0 min (69 atoms, spin-polarised, 6 steps) on 16 vCPUs, summing to 53 min.", "r²SCAN+rVV10 single point, 35 runs (69 atoms): from 31 s (9 k-points) to 11 min (32 k-points, spin-polarised) on 16 vCPUs, summing to 92 min.", "r²SCAN+rVV10 single point (14 atoms, 45 k-points): 12 s on 4 vCPUs (Intel Xeon 6975P-C).", "Together these used 39 vCPU-hours.", "Its runs, timed or not, include those on the perfect crystal, but not any shared ones behind its element's energy."]}}